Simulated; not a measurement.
{"formula": "Ca4MgTe5", "space_group": "R-3m", "property": "effective masses", "method": {"name": "r²SCAN+rVV10 without spin–orbit coupling or phonons, as the bare bands' conductivity masses, averaged over each edge's carriers at 300 K", "program": "The DFT code and BoltzTraP2 26.3.1", "known_error": "In our tests against HSE06 with spin–orbit coupling, r²SCAN's mean masses were 8% off for the electrons of 12 semiconductors and 13% off for the holes of nine, which were mostly too light."}, "notes": ["A carrier's mass is the harmonic mean over directions.", "The distance to the next band is the least at one k-point, among the states within 0.1 eV of the edge.", "Spin–orbit coupling on its heavy atoms can change the masses markedly.", "Coordinates of k are in the reciprocal axes of the conventional cell.", "The remaining notes are on the crystal's structure and ground state.", "The gap in r²SCAN+rVV10 is typically 20 to 30% too narrow, by our tests.", "With spin–orbit coupling a gap in r²SCAN+rVV10 is usually too narrow, so it needn't be nearer the real one than the gap without."], "values": {"electron_mass_mₑ": 0.41, "electron_masses_by_direction_mₑ": {"in the ab plane": 0.39, "along c": 0.46}, "electron_density_of_states_mass_mₑ": 1.0, "effective_density_of_conduction_states_at_300_K_per_cm3": 2.6e+19, "conduction_bottom_at": "zone-boundary point k = (0, 0.5, 1)", "distance_to_the_next_conduction_band_eV": 0.43, "hole_mass_mₑ": 0.64, "hole_masses_by_direction_mₑ": {"in the ab plane": 0.77, "along c": 0.48}, "hole_density_of_states_mass_mₑ": 0.7, "effective_density_of_valence_states_at_300_K_per_cm3": 1.5e+19, "valence_top_at": "Γ", "distance_to_the_next_valence_band_eV": 0.0}, "structure": {"cell": {"a": 4.426, "c": 54.367}, "sites": [["Ca", "6c", 0, 0, 0.2008], ["Ca", "6c", 0, 0, 0.3978], ["Mg", "3a", 0, 0, 0], ["Te", "3b", 0, 0, 0.5], ["Te", "6c", 0, 0, 0.0985], ["Te", "6c", 0, 0, 0.3036]], "relaxed_in": "r²SCAN+rVV10", "starting_structure": "a calculated one from the Alexandria database"}, "ground_state": {"method": "r²SCAN+rVV10", "program": "dft", "energy_above_hull_meV_per_atom": 18, "magnetic_order": "none"}, "run_times": {"this_property": ["r²SCAN+rVV10 single point with band energies (10 atoms, 25 k-points, bands at 24 k-points): 16 s on 4 vCPUs (AMD EPYC).", "r²SCAN+rVV10 single point with band energies, 5 runs (10 atoms, 25 k-points): from 14 s (bands at 128 k-points) to 23 s (bands at 212 k-points) on 16 vCPUs (AMD EPYC), summing to 94 s.", "BoltzTraP2, band interpolation and Boltzmann transport (10 atoms, 7 bands, 578 irreducible k-points): 14 s on 4 vCPUs (Intel Xeon).", "Together these used 27 vCPU-minutes."]}}